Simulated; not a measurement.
{"material": "amorphous Zr₅₅Nb₂₅Al₂₀ oxide", "nominal_atomic_percent": {"Al": 6.61, "Nb": 8.26, "O": 66.94, "Zr": 18.18}, "how_its_cells_were_made": "The learned potential PET-MAD-S 1.6 cooled 6 melts of about 99 atoms (starting temperature 3500 to 4300 K) at 78 to 95 K/ps, with its pressure corrected to DFT's, to 45% of their starting temperature, and then to 300 K in a few ps. VASP, in r²SCAN+rVV10 without spin, then relaxed each glass's atoms and volume at 0 K. Springs kept the hot anions from pairing. So fast a quench leaves more disorder than a real glass has, and the composition may really crystallise or unmix.", "cell": "Number 2 of 6. One cell's values scatter about the glass's.", "atoms_in_the_cell": {"Al": 7, "Nb": 9, "O": 69, "Zr": 18}, "structure": {"method": "A learned potential's quench, last relaxed in r²SCAN+rVV10 by our DFT code.", "cubic_cell_side_angstrom": 10.772, "positions_angstrom": {"Al": [[2.15, 10.2, 3.01], [0.7, 6.35, 5.56], [0.88, 7.55, 1.3], [6.0, 3.28, 3.74], [9.25, 0.47, 6.96], [3.28, 5.61, 0.42], [1.1, 1.46, 7.28]], "Nb": [[8.48, 3.88, 6.15], [6.33, 8.59, 2.79], [0.93, 4.62, 2.84], [9.56, 8.95, 9.8], [3.19, 8.38, 5.81], [5.93, 9.49, 7.83], [6.1, 3.46, 0.34], [2.11, 10.76, 9.92], [3.6, 2.96, 5.36]], "O": [[8.56, 10.06, 5.66], [10.29, 3.43, 6.12], [1.64, 2.93, 8.24], [2.24, 6.94, 4.82], [8.08, 1.85, 6.34], [2.83, 1.73, 10.35], [5.47, 2.21, 5.23], [7.81, 7.69, 3.9], [4.66, 6.79, 0.27], [2.19, 4.33, 4.29], [7.91, 5.85, 5.65], [0.23, 0.0, 10.29], [8.93, 4.66, 1.96], [2.05, 0.24, 8.13], [9.12, 9.87, 8.23], [2.01, 8.5, 2.27], [2.8, 5.67, 2.17], [0.21, 5.93, 1.43], [10.68, 5.71, 4.11], [9.87, 1.46, 1.33], [7.28, 4.95, 10.5], [2.16, 7.11, 0.12], [6.55, 8.93, 9.6], [1.73, 3.36, 1.55], [4.16, 3.96, 0.48], [4.29, 9.01, 7.33], [5.86, 9.63, 4.29], [7.9, 3.74, 4.22], [6.56, 3.92, 6.84], [2.02, 8.04, 7.17], [4.67, 7.16, 5.5], [4.22, 3.22, 3.38], [4.61, 7.68, 2.85], [8.66, 7.24, 10.01], [10.2, 1.68, 8.16], [2.3, 1.28, 3.36], [5.82, 5.23, 4.16], [5.73, 6.21, 8.48], [4.09, 2.45, 7.29], [7.74, 10.03, 2.69], [6.8, 1.77, 3.11], [1.09, 5.53, 7.11], [5.3, 0.32, 8.97], [2.94, 10.65, 1.41], [10.26, 8.63, 1.07], [7.62, 2.2, 0.5], [3.19, 9.26, 9.95], [10.61, 3.12, 3.33], [5.57, 3.12, 9.26], [8.82, 4.64, 7.84], [5.58, 9.49, 1.2], [0.44, 8.37, 9.32], [0.1, 5.72, 9.45], [2.83, 9.73, 4.61], [0.05, 0.54, 6.11], [6.28, 0.11, 6.61], [0.41, 10.38, 3.28], [8.5, 10.36, 0.1], [10.34, 7.56, 6.11], [7.05, 6.97, 1.68], [1.97, 2.07, 5.79], [6.49, 4.07, 2.12], [7.61, 1.25, 8.96], [5.23, 1.65, 0.85], [9.86, 3.51, 10.12], [6.91, 8.02, 6.98], [4.06, 4.69, 5.92], [9.16, 1.09, 3.79], [2.9, 5.19, 9.42]], "Zr": [[10.75, 4.1, 8.15], [7.67, 5.7, 3.27], [3.26, 2.1, 1.72], [8.55, 8.05, 5.76], [6.48, 6.89, 10.19], [9.4, 5.34, 0.06], [3.66, 8.51, 1.04], [6.15, 1.99, 7.53], [9.36, 1.51, 10.03], [8.6, 2.64, 2.46], [0.44, 1.44, 4.34], [3.45, 3.26, 9.11], [1.65, 6.81, 8.75], [6.42, 0.26, 10.63], [7.16, 0.43, 4.59], [5.96, 5.88, 6.54], [3.79, 5.81, 3.95], [9.59, 10.37, 2.04]]}}, "density": {"method": "The volume that VASP's r²SCAN+rVV10 gave after the learned potential's quench.", "known_error": "It was 4% from the measured density (root mean square) in 45 oxide glasses and dense films.", "g_per_cm3": 5.01}, "thermal_conductivity": {"method": "Calculated by the harmonic theory of Allen and Feldman, in r²SCAN+rVV10 without spin, by our plane-wave PAW DFT code. That relaxed the cell's atoms again at its volume, to 0.003 eV/Å, and found its force constants by perturbation theory, at 500 eV and Γ. They were interpolated to 4×4×4 wavevectors, with the long-ranged forces of the Born charges. A mode's diffusivity sums its couplings to the others by the heat flux, and we gave that sum's delta function a Gaussian's standard deviation of 1.2 meV, which is four spacings of the lower half of the modes. The modes have Bose–Einstein statistics, and the structure is frozen at every temperature. Anharmonicity, the long free paths of sound waves, any electrons' heat and a film's interfaces are left out.", "known_error": "It usually reads low, and it failed its check on films. For about 55 bulk oxide glasses at room temperature, it gave a median 0.8 of the measured value, and 0.65 to 1.1 for eight in ten. About a quarter of those were measured as diffusivities, which we multiplied by our own heat capacities. For 19 oxide and nitride films the median was 0.8 too, but that range was 0.5 to 1.6, and it predicted the changes between one laboratory's films no better than assuming none. In–Zn and In–Ga–Zn oxides read 0.45 to 0.75, and no oxide of Hf or Zr could be checked. Other temperatures are nearly unchecked, and the cold values can be much lower still, as Si₃N₄'s was at 100 K.", "at_300_k_w_per_m_k": 0.994, "along_x_y_and_z_at_300_k_w_per_m_k": [1.0, 1.01, 0.968], "by_temperature_w_per_m_k": {"100 K": 0.455, "150 K": 0.659, "200 K": 0.808, "250 K": 0.917, "300 K": 0.994, "400 K": 1.09, "500 K": 1.15, "600 K": 1.18}}, "dielectric_response": {"method": "Perturbation theory in r²SCAN+rVV10 by our DFT code, on a shifted 2×2×2 mesh, with the ions' part from the harmonic modes at Γ. One soft mode can dominate that part in a cell.", "known_error": "These weren't themselves checked against measurements. In 356 oxide cells both constants were a median 2% above those of a method in VASP, whose static constant erred by about 25% against measured oxides. That one was 1.6 to 1.8 times too high for five of nine films with much La or Zr, and only 0.4 to 0.6 of the four highest measured constants, those of Nb₂O₅, SrTa₂O₆, LaLuO₃ and a bismuth borate.", "electronic_dielectric_constant": 4.53, "static_dielectric_constant": 21.2, "mean_born_charges_e": {"Al": 3.21, "Nb": 5.92, "O": -2.46, "Zr": 5.21}}, "run_times": ["r²SCAN+rVV10 relaxation, perturbation theory with a field and Allen–Feldman sums in our DFT code (103 atoms): 511 s on 16 vCPUs (AMD EPYC)."]}